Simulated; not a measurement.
{"compound": "Ti(C13H19)2", "formula": "C26H38Ti", "g_per_mol": 398.5, "ligands_with_charges_guessed_from_their_bond_lengths": {"C13H19": "C=C(C)[CH-]C1=CCC2CC1C2(C)C, bound by 5 C"}, "crystal": "The start is a measured structure (at 100 K, Fecker et al., 2013, doi:10.1021/om301189g; COD 4080015). As it's used here, it's in P2_12_12_1 and is made of molecules, with 8 C26H38Ti in a primitive cell.", "method": "Plane-wave PAW DFT in VASP 6.6.1, at 520 eV, without spin–orbit coupling. rev-vdW-DF2 relaxed the crystal, with its cell and in its starting symmetry unless a mode at Γ proved clearly unstable, and the free molecule. r²SCAN-D4, r²SCAN+rVV10 and, in all but the dearest crystals, PBE0-D4 are single points on those structures. The compound is taken to stay this crystal and to evaporate whole: melting, other crystal forms, the loss of a ligand and decomposition weren't calculated, so a value doesn't show that it can be sublimed. Each molecule is in a cube that keeps it over 9 Å from its images, with a dipole correction. The crystal's k-mesh is 2×1×1 for its energies, in a primitive cell of 12.1×14.9×24.0 Å, and repeats over at least 10.5 Å for its relaxation. PBE0's exact exchange is cut off at 7 Å in both phases. No larger or smaller molecule was tried in the vapour. Its vibrations weren't calculated, so it has no vapour pressure, and the crystal's stability is untested.", "known_errors": ["In a check against measurements, rev-vdW-DF2 met our marks for enthalpies and temperatures, but missed our mark for changes between like compounds. They're mostly halides, carbonyls, cyclopentadienyls and β-diketonates, with no amide or alkoxide. Some vibrations, single points and gases' shapes were redone after its first scores.", "On 69 measured crystals the enthalpy's mean error was 13% in rev-vdW-DF2, 13% in r²SCAN-D4, 19% in r²SCAN+rVV10 and 11% in PBE0-D4, with biases of +8%, +3%, +17% and +3%. Part of that is the measurements', as two of one compound differ by 13% on average, in the 39 that have several. In rev-vdW-DF2 the change between 92 like pairs was off by 14 kJ/mol (81% of its mean size), with the right sign in 40 of the 53 changes of 10 kJ/mol or more.", "On 29, the kelvins at which a measured pressure is reached were off by 8%, 12%, 8% and 12%, in that order of methods, and the pressures by a mean 1.0, 1.6, 1.0 and 1.7 powers of ten. For the 16 metal-organics, hypothetical packings included, log10 of the calculated pressure over the measured one averaged +1.2, +1.9, +0.1 and +2.4, and 9 M(acac)3's entropies of sublimation were 12 to 20% too high, which r²SCAN+rVV10's high enthalpies offset.", "Hypothetical packings were off by 24% in 25 enthalpies and 15% in 6 temperatures, in rev-vdW-DF2. The worst temperature, ZrBr4's, was off by -44%.", "A second DFT program, our DFT code, repeated 44 early crystals' static energies on the same structures. It differed by a mean 1.5% in r²SCAN+rVV10, but was always lower in rev-vdW-DF2: by 4 to 7% for compounds with carbon, and by up to 18% for halides.", "In small crystals, 680 eV (six tested) or finer grids (five) moved the static energies by 0.6% at most. Another 3 Å on the least vacuum and the mesh's least repeat (eleven) moved them by up to 0.3%, or 2% in SbI3. A larger cell for the vibrations moved six crystals' entropies by up to 1.6%, and their lowest optical modes by up to 7%, but in 39 whose first cell had forces of over 0.04 eV/Å it moved the entropy by up to 6%, and in 17 of those a low mode by 10 to 58%. ", "For a random 30 early molecules of over 35 atoms, a longer search of the gas's shapes, from another seed, gained at most 0.6 kJ/mol (0.3% of the static energy). "], "spin": {"net_unpaired_electrons": "0", "about": "The lowest that was found in r²SCAN, for the molecule in its starting shape. It's held in both phases, with the crystal's molecules parallel.", "others_in_kJ_per_mol_above_it": {"2": 87}}, "sublimation": [{"change": "Ti(C13H19)2, crystal → Ti(C13H19)2, gas", "static_energy_kJ_per_mol": {"rev-vdW-DF2": 138.1, "r²SCAN-D4": 116.8, "r²SCAN+rVV10": 140.8, "PBE0-D4": 110.2, "range": "30.6 kJ/mol, 24% of their mean size"}, "enthalpy_at_298_K_kJ_per_mol_guessed_as_2RT_less": {"rev-vdW-DF2": 133.2, "r²SCAN-D4": 111.8, "r²SCAN+rVV10": 135.9, "PBE0-D4": 105.3, "range": "30.6 kJ/mol, 25% of their mean size"}}], "parts_of_the_first_static_energy_kJ_per_mol": {"parting_the_rigid_molecules_in_rev-vdW-DF2": 141.9, "their_relaxing_in_the_gas_in_rev-vdW-DF2": -3.7, "the_D4_term_of_r²SCAN-D4": 88.9, "the_D4_term_of_PBE0-D4": 136.9}, "in_rev-vdW-DF2": {"mean_bonds_Å": {"measured": {"Ti–C": 2.268}, "relaxed_crystal": {"Ti–C": 2.261}, "gas": {"Ti–C": 2.261}}, "crystal": {"density_g_per_cm3": 1.223, "short_contacts_between_molecules_Å": {"H···H": 2.0, "C···H": 2.63, "C···C": 3.42}, "space_group": "P2_12_12_1", "hall_symbol": "P 2ac 2ab", "cell_Å_and_degrees": [12.084, 14.943, 23.978, 90.0, 90.0, 90.0], "fractional_sites": "Ti 0.5083 0.0365 0.0453; Ti 0.3915 0.4856 0.1772; C 0.0165 0.0380 0.0752; C 0.1109 0.9501 0.0011; C 0.8000 0.8431 0.1434; C 0.8714 0.7670 0.0583; C 0.5197 0.1900 0.9391; C 0.6711 0.2225 0.0641; C 0.2360 0.0460 0.1216; C 0.6664 0.8286 0.0111; C 0.2887 0.8975 0.0807; C 0.5655 0.8219 0.1016; C 0.1922 0.9525 0.1042; C 0.6594 0.7789 0.0677; C 0.2222 0.0726 0.0594; C 0.7389 0.8988 0.0423; C 0.1276 0.0001 0.0558; C 0.7749 0.8209 0.0827; C 0.5413 0.0228 0.9549; C 0.5279 0.1301 0.1162; C 0.3576 0.9518 0.0394; C 0.5722 0.9238 0.1004; C 0.3756 0.1052 0.9922; C 0.6910 0.0565 0.0694; C 0.4770 0.1023 0.9619; C 0.6300 0.1335 0.0858; C 0.3216 0.0405 0.0265; C 0.6655 0.9634 0.0740; C 0.7992 0.5434 0.1334; C 0.8765 0.4562 0.2124; C 0.0996 0.6479 0.2932; C 0.0185 0.7338 0.2146; C 0.3666 0.3484 0.0643; C 0.2455 0.2864 0.1870; C 0.6547 0.4722 0.2551; C 0.2219 0.6867 0.1599; C 0.6237 0.6198 0.2096; C 0.3288 0.6835 0.2491; C 0.7124 0.5591 0.2351; C 0.2311 0.7279 0.2191; C 0.6677 0.4386 0.1939; C 0.1552 0.6098 0.1881; C 0.7722 0.5013 0.1896; C 0.1191 0.6801 0.2337; C 0.3607 0.5129 0.0880; C 0.3894 0.3767 0.2389; C 0.5486 0.5679 0.1703; C 0.3273 0.5823 0.2416; C 0.5186 0.4172 0.1218; C 0.2149 0.4503 0.2035; C 0.4186 0.4294 0.0911; C 0.2839 0.3739 0.2119; C 0.5760 0.4773 0.1580; C 0.2340 0.5431 0.2144; H 0.0227 0.0793 0.1129; H 0.9573 0.9835 0.0839; H 0.9801 0.0799 0.0420; H 0.0487 0.8966 0.0063; H 0.1876 0.9196 0.9855; H 0.0802 0.9961 0.9687; H 0.8050 0.7813 0.1684; H 0.7372 0.8864 0.1625; H 0.8805 0.8776 0.1471; H 0.9496 0.8044 0.0633; H 0.8615 0.7520 0.0136; H 0.8807 0.7028 0.0806; H 0.6107 0.1928 0.9402; H 0.4877 0.2482 0.9622; H 0.4947 0.1979 0.8949; H 0.7185 0.2582 0.0968; H 0.6025 0.2667 0.0517; H 0.7260 0.2140 0.0279; H 0.3203 0.0501 0.1387; H 0.1787 0.0821 0.1491; H 0.5883 0.8526 0.9929; H 0.7130 0.7920 0.9790; H 0.2558 0.8370 0.0599; H 0.3402 0.8729 0.1156; H 0.5691 0.7987 0.1454; H 0.4854 0.7978 0.0849; H 0.1431 0.9134 0.1345; H 0.6529 0.7053 0.0679; H 0.2007 0.1425 0.0492; H 0.8042 0.9339 0.0189; H 0.6221 0.0306 0.9350; H 0.5008 0.9592 0.9446; H 0.5184 0.0855 0.1522; H 0.4838 0.1934 0.1214; H 0.3997 0.9117 0.0074; H 0.5327 0.9569 0.1360; H 0.3402 0.1724 0.9963; H 0.7613 0.0702 0.0419; H 0.8702 0.5894 0.1379; H 0.7294 0.5811 0.1157; H 0.8227 0.4913 0.1030; H 0.9051 0.4034 0.1835; H 0.8644 0.4254 0.2537; H 0.9441 0.5055 0.2165; H 0.0879 0.7058 0.3214; H 0.1675 0.6068 0.3099; H 0.0232 0.6073 0.2951; H 0.0268 0.7602 0.1719; H 0.0033 0.7912 0.2425; H 0.9437 0.6912 0.2154; H 0.3958 0.3417 0.0208; H 0.2760 0.3557 0.0625; H 0.3858 0.2854 0.0859; H 0.1983 0.2485 0.2187; H 0.3161 0.2441 0.1747; H 0.1913 0.2957 0.1506; H 0.5696 0.4787 0.2709; H 0.7041 0.4335 0.2850; H 0.2996 0.6679 0.1390; H 0.1711 0.7266 0.1312; H 0.5756 0.6515 0.2436; H 0.6635 0.6757 0.1868; H 0.4070 0.7129 0.2333; H 0.3262 0.6996 0.2942; H 0.7655 0.5960 0.2646; H 0.2338 0.8012 0.2232; H 0.6792 0.3663 0.1865; H 0.0899 0.5763 0.1636; H 0.4052 0.5755 0.0805; H 0.2788 0.5115 0.0687; H 0.4010 0.4146 0.2775; H 0.4398 0.3159 0.2368; H 0.5080 0.6094 0.1386; H 0.3689 0.5452 0.2750; H 0.5468 0.3479 0.1251; H 0.1430 0.4380 0.1766"}, "gas": {"Ti(C13H19)2": {"search": "The learned potential OrbMol-v2 relaxed 56 shaken starts, with any groups turned, and no other isomer tried. DFT relaxed the shape that it has in the crystal's start, and the potential's lowest. They ended within 0.3 kJ/mol.", "ligand_atoms_at_bonding_distance": "Ti has 10 C", "dipole_D": 0.08, "structure_Å": "Ti -0.375 0.091 0.617; C -3.362 2.317 -4.025; C -1.440 3.530 -3.024; C 2.862 -3.875 0.683; C 4.795 -2.665 1.667; C -1.654 2.171 3.043; C -2.163 -1.244 3.238; C -2.260 0.088 -2.578; C 3.301 -0.341 0.864; C 0.075 0.939 -2.773; C 2.266 -1.507 -1.080; C -1.290 0.906 -3.468; C 3.518 -1.447 -0.199; C -2.482 1.408 -1.785; C 2.542 -1.423 1.686; C -2.138 2.179 -3.118; C 3.446 -2.497 0.965; C 0.497 1.764 1.769; C -2.006 -1.398 0.714; C -0.062 1.253 -1.289; C 0.994 -1.479 -0.244; C -1.700 1.953 0.548; C 0.067 -1.557 2.140; C -0.917 1.987 1.737; C -1.344 -1.438 1.983; C -1.351 1.605 -0.793; C 1.120 -1.548 1.174; H -3.920 1.378 -4.146; H -3.055 2.655 -5.029; H -4.057 3.071 -3.618; H -1.107 3.858 -4.024; H -0.566 3.515 -2.359; H -2.136 4.295 -2.641; H 3.538 -4.448 0.025; H 1.874 -3.832 0.207; H 2.756 -4.445 1.622; H 4.668 -3.219 2.612; H 5.283 -1.709 1.903; H 5.485 -3.245 1.032; H -1.157 1.625 3.860; H -2.701 1.836 2.988; H -1.656 3.239 3.323; H -2.544 -2.219 3.588; H -3.039 -0.606 3.045; H -1.580 -0.796 4.057; H -1.833 -0.756 -2.016; H -3.160 -0.248 -3.107; H 2.719 0.541 0.559; H 4.229 -0.012 1.349; H 0.721 1.698 -3.254; H 0.581 -0.032 -2.930; H 2.286 -2.428 -1.694; H 2.292 -0.666 -1.797; H -1.195 0.642 -4.535; H 4.440 -1.430 -0.804; H -3.467 1.589 -1.324; H 2.578 -1.374 2.787; H 0.951 1.663 2.758; H 1.154 2.249 1.040; H -1.740 -2.106 -0.076; H -3.071 -1.148 0.729; H 0.832 1.699 -0.837; H 0.122 -1.930 -0.733; H -2.780 2.020 0.714; H 0.420 -1.447 3.170"}}}, "run_times": ["r²SCAN single point on a molecule, to choose its spin, in VASP, 2 runs (65 atoms): 138 to 145 s each on 16 vCPUs (AMD EPYC).", "rev-vdW-DF2 relaxation of a crystal and its cell in VASP (520 atoms): 7,098 s on 32 vCPUs (Intel Xeon).", "single points on a crystal, up to r²SCAN+rVV10, in VASP (520 atoms): 3,501 s on 32 vCPUs (AMD EPYC).", "single points on a crystal, up to PBE0, in VASP (520 atoms): 18,677 s on 32 vCPUs (Intel Xeon).", "rev-vdW-DF2 single point on a molecule in its crystal's shape, in VASP, 2 runs (65 atoms): 232 to 330 s each on 16 vCPUs (AMD EPYC).", "a search of a molecule's shapes, with the learned potential OrbMol-v2 (65 atoms): 513 s on 8 vCPUs (AMD EPYC).", "rev-vdW-DF2 relaxation of a molecule in VASP, 2 runs (65 atoms): 1,539 to 1,938 s each on 16 vCPUs (AMD EPYC, Intel Xeon).", "single points on a molecule, up to r²SCAN+rVV10, in VASP (65 atoms): 752 s on 16 vCPUs (AMD EPYC).", "single points on a molecule, up to PBE0, in VASP (65 atoms): 535 s on 16 vCPUs (AMD EPYC)."]}